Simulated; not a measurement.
{"formula": "Mg4NiBi", "space_group": "C2/c", "property": "orbital make-up of the electronic states", "method": {"name": "r²SCAN, with Löwdin's projections of the states", "program": "our DFT code", "known_error": "In our tests on 61 crystals, our DFT code and VASP agreed within 0.05 eV on a centre and 1 point on a share nine times in ten, but another choice of orbitals often changes a share by 10 to 60% of itself, and typically moves a centre by 0.1 eV, or by 0.3 for an early metal's d and 0.7 for a metal's p."}, "notes": ["Our DFT code projects the states on free atoms' orbitals, made orthogonal by Löwdin's method, and our own script averages over energy, so counts and shares are approximate.", "A shell's centre is the mean energy of the middle 80% of its filled states, over all its element's atoms, and its marks are the means around their 10% and 90% points. Its count includes its share of the bonds, so a formally empty shell has one too.", "Energies are from the Fermi level, and states are counted down to −12 eV, or −17 for Bi 6s and Bi 6p. A shell may have gaps between its marks, so its centre is a mean and needn't be a level. Weight in a distant band can pull a mark far out, and the centre too.", "Densities of states are of both spins, and are converged to about 5%, except beside narrow peaks and in dips. Those at the Fermi level are averaged over about 0.1 eV, so beside a steep edge they take in its tail.", "These states are calculated without spin–orbit coupling, which would split Bi 6p."], "caution": "Some of these results are doubtful; see the notes after them.", "values": {"filled_shells": {"Ni 3d": {"electrons_per_atom": 9.1, "centre_eV": -1.8, "lower_mark_eV": -2.7, "upper_mark_eV": -0.9}, "Bi 6s": {"electrons_per_atom": 1.9, "centre_eV": -11.48, "lower_mark_eV": -11.7, "upper_mark_eV": -8.0}, "Bi 6p": {"electrons_per_atom": 4.8, "centre_eV": -3.01, "lower_mark_eV": -5.0, "upper_mark_eV": -1.2}}, "states_at_the_fermi_level_per_eV_per_atom": 0.37, "mean_states_per_eV_per_atom_in_ranges_from_the_fermi_level": {"−1.5 to 0 eV": 0.51, "−0.3 to 0 eV": 0.39, "0 to 0.3 eV": 0.36, "0 to 1.5 eV": 0.38}, "shares_at_the_fermi_level_percent": {"Ni 3d": 15, "Bi 6p": 12, "Bi 6s": 1, "the rest": 72}, "states_at_the_fermi_level_per_eV_per_atom_of_its_element": {"Ni 3d": 0.33, "Bi 6s": 0.022, "Bi 6p": 0.26}}, "structure": {"cell": {"a": 8.035, "b": 12.973, "c": 5.299, "beta": 104.16}, "sites": [["Mg", "8f", 0.1073, 0.157, 0.0381], ["Mg", "8f", 0.2315, 0.4352, 0.3969], ["Ni", "4e", 0, 0.002, 0.25], ["Bi", "4e", 0, 0.6426, 0.25]], "relaxed_in": "r²SCAN", "starting_structure": "a calculated one from the Alexandria database"}, "ground_state": {"method": "r²SCAN", "program": "our DFT code", "energy_above_hull_meV_per_atom": 42, "magnetic_order": "none"}, "notes_on_the_results": {"notes": ["Within 1.5 eV of the Fermi level the density of states, per eV and atom and averaged over about 0.1 eV, is highest (1.19) at the lower end of that range. Within 1.5 eV of the Fermi level it is lowest (0.22) at −0.45 eV.", "The rest of the states lies in shells that aren't named, such as most elements' outer s, or in no orbital, as between the atoms. At the Fermi level it is so large that the named shells are a poor description. Most metals' empty p shells aren't projected on, so their neighbours' counts and shares take in part of that weight."]}, "run_times": {"this_property": ["Our DFT code, r²SCAN single point with density of states (12 atoms, 252 k-points, 1,300-point k-mesh for the density of states): 44 s on 16 vCPUs (AMD EPYC)."]}}